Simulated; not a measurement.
{"formula": "KCeS2", "space_group": "R-3m", "property": "band gap", "method": {"name": "HSE06, without phonons or spin–orbit coupling", "program": "dft", "known_error": "We have no test on such magnets, and in our tests on 44 magnetic insulators of 3d metals HSE06 missed the measured gap by 0.7 eV on average."}, "notes": ["The least direct gap is taken within one spin.", "HSE06's band edges were sought on its k-mesh, at points where the ground state's bands lie at or near their edges, and where its own levels pointed to a narrower gap. So a place that symmetry doesn't fix is usually taken from those bands, and is only rough.", "Coordinates of k are in the reciprocal axes of the conventional cell.", "The remaining notes are on the crystal's structure and ground state.", "r²SCAN leaves the 4f electron of trivalent Ce at the Fermi level, which can make an insulator a metal. A partly filled 4f shell has several states in r²SCAN, and a calculation can end in one that is up to 0.1 eV per atom above the lowest.", "r²SCAN+rVV10 can choose the wrong magnetic order, or give one to a crystal that really has none."], "caution": "The crystal's structure or ground state is in some doubt; see the notes after the results.", "values": {"band_gap_eV": 2.95, "gap_type": "indirect, but nearly direct", "valence_top_at": "near k = (0.33, 0.33, 0)", "conduction_bottom_at": "zone-boundary point k = (0, 0.5, 1)", "least_direct_gap_eV": 2.97, "least_direct_gap_at": "zone-boundary point k = (0, 0.5, 1)"}, "structure": {"cell": {"a": 4.219, "c": 21.747}, "sites": [["K", "3a", 0, 0, 0], ["Ce", "3b", 0, 0, 0.5], ["S", "6c", 0, 0, 0.2368]], "relaxed_in": "r²SCAN+rVV10", "starting_structure": "a calculated one from the Materials Project"}, "ground_state": {"method": "r²SCAN+rVV10", "program": "dft", "energy_above_hull_meV_per_atom": 0, "band_gap_eV": 0.8, "magnetic_order": "ferromagnetic", "kind_of_order_is_decided_in_this_method": false}, "notes_on_the_results": {"notes": ["Both edges belong to the majority spin.", "The remaining notes are on the crystal's structure and ground state.", "The magnetic order is undecided, since the lowest states are too close to rank with confidence.", "The gap depends on the order: in r²SCAN+rVV10 and on the same k-points, another state, with opposed spins and no net moment, has a gap that is 0.07 eV wider."]}, "run_times": {"this_property": ["HSE06 single point with band energies (4 atoms, 64 k-points, bands at 3 k-points, spin-polarised): 35 s on 16 vCPUs (AMD EPYC)."]}}